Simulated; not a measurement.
{"step": "Al(hfac)Cl* → Al(hfac)* + Cl*", "abbreviations": {"hfac": "hexafluoroacetylacetonate, C5HO2F6"}, "face": "θ-CuAl₂(001)", "about": "Part of a network of reactions for the thermal atomic layer deposition of CuAl2 on itself. The slab was cut from the crystal at rev-vdW-DF2's lattice (a = 6.044, c = 4.870 Å), and is 7.1 Å thick, with its lowest 55% of atoms held and Al outermost. In rev-vdW-DF2 it had the lowest surface energy of 29 endings of 9 low-index faces that aren't polar, each in its smallest cell, at chemical potentials midway between those of the film's equilibria with its two neighbouring solids. In rev-vdW-DF2's tests of this slab with Cl, CO and an adatom, a finer k-mesh than the energies' moved an energy of adsorption by up to 0.07 eV (5.8%), a wider cell (where the site was the same) by 0.02 eV (1.8%), and more held layers by 0.10 eV (8.0%), where the percentages are of those energies' mean size. The film is taken to be this form of the crystal, though it may grow in another, or be amorphous.", "method": "Plane-wave PAW DFT in our DFT code. rev-vdW-DF2 made the structures and vibrations, from starts that learned potentials proposed, and r²SCAN+rVV10, optB88-vdW and RPBE are single points on those structures. optB88-vdW is close kin to rev-vdW-DF2, so their agreement shows little, and RPBE has no dispersion, so it binds large fragments too weakly. A star marks what is adsorbed. Each fragment is alone in its cell on a clean face, where a film that grows is crowded and rough. Energies are electronic, with no zero-point energy unless they say so. The slab is Al80Cu30, with its lowest 60 atoms held, in a cell of 1.83 nm² by 25 Å, with a dipole correction. Its k-mesh is 2×2 shifted for structures and 3×3 for energies, which are extrapolated from a Gaussian smearing of 0.2 eV. Each energy had a search for lower electronic states. rev-vdW-DF2's also tested for a magnet, and the other methods have spin only where it found one. Wavenumbers are with the slab held still, so by the reduced mass the stretch of a bond to one of its atoms is too low, by up to about half where that atom is much the lighter. Reactants and products are each at their lowest found, and apart, from runs that aren't among those timed here. Atoms count as bonded within 1.22 times the sum of their covalent radii plus 0.1 Å, and hollows of different stacking aren't told apart.", "search": "The learned potential PET-MAD began 18 scans and 40 guesses with the bonds half made, and refined the lowest, which it also tried at 24 other places. Another learned potential climbed from 32 copies of the lowest tops. DFT tried 4 of the lowest paths, and a lower one may exist. Moves between sites and conformers are taken to be faster than the step. One calculator jumped between all these structures, which is the likely cause of any warning on its trajectory's energy.", "known_errors": ["Against 15 barriers of small molecules on Ru, Rh, Ir and NiAl, derived from measurements (three are those of functionals that match molecular beams, one of them RPBE), the mean absolute error was 0.41 eV (46% of the mean size) in rev-vdW-DF2, 0.50 (55%) in r²SCAN+rVV10, 0.35 (39%) in optB88-vdW and 0.16 (18%) in RPBE. On average rev-vdW-DF2 put the 7 from the gas 0.56 eV (77%) too low, the 5 splittings on the surface 0.29 eV (31%) too low and the 3 recombinations 0.28 eV (22%) too high. In rev-vdW-DF2, 29 differences between them of over 0.2 eV (0.87 on average) were 58% off, and 86% had the right sign. So rev-vdW-DF2 missed our pass mark (0.2 eV and 25%, with differences under 50% off and 85% right in sign). RPBE met it. Trends between faces are barely tested. No measured case had a halogen, a precursor or a large ligand, or was on Mo or a silicide.", "In all 26 whole reactions that were checked against tabulated enthalpies (of metal halides, carbonyls and RuO₄), all four methods put the way from the gaseous precursor to the film too far uphill, by a mean 1.6 to 1.9 eV a molecule (47% to 57% of the mean size). Their spread doesn't show this error, and how it's shared among the steps is unknown.", "A random 162 steps were searched again on PET-MAD alone, about three times as hard and from another seed. In rev-vdW-DF2 its top was over 0.1 eV lower (about 14% of a typical barrier) in 24, and that much higher in 11. Only 10 of the lower ones were converged saddles that lead to the products, and those were at most 0.5 eV lower.", "As a test of the program alone, VASP made r²SCAN+rVV10 single points on the same structures for 1099 steps of smaller fragments without spin. Its barriers differed from our DFT code's by a mean 0.004 eV (0.6% of their mean size), and by at most 0.03."], "outcome": "The top is a saddle that was converged on DFT's forces, with a negative curvature along its mode. DFT relaxations from its two sides gave the structures before and after it. Those could stop at 0.05 eV/Å, so either may be a shelf and no true minimum.", "top_above_the_reactants_eV": {"rev-vdW-DF2": 0.8, "r²SCAN+rVV10": 1.09, "optB88-vdW": 0.78, "RPBE": 0.71, "range": "0.38 eV, 45% of their mean size (0.31 eV without RPBE)"}, "reaction_energy_eV": {"rev-vdW-DF2": 0.71, "r²SCAN+rVV10": 0.77, "optB88-vdW": 0.75, "RPBE": 0.81, "range": "0.10 eV, 13% of their mean size (0.06 eV without RPBE)", "signs": "agree"}, "rates": {"about": "By transition-state theory, at kT/h over the highest in free energy of the top and the two sides, with no tunnelling, diffusion or count of equivalent paths. Where two fragments meet, a constant is per site, and is to be multiplied by both coverages. The adsorbate's atoms vibrate harmonically on a rigid slab, with imaginary modes and those under 50 cm⁻¹ raised to that, which understates the entropy of what is loosely bound.", "°C": [200, 300, 400], "forward": {"rev-vdW-DF2_zero_point_change_to_the_top_eV": -0.02, "rev-vdW-DF2_prefactor_over_the_top_at_300_°C_per_s": "6.9e+12", "log10_rate_constant_per_s": {"rev-vdW-DF2": [4.5, 6.0, 7.0], "r²SCAN+rVV10": [1.4, 3.4, 4.9], "optB88-vdW": [4.8, 6.2, 7.2], "RPBE": [5.1, 6.7, 7.8], "range": [3.7, 3.3, 2.9], "range_without_RPBE": [3.4, 2.8, 2.3]}}, "backward": {"rev-vdW-DF2_zero_point_change_to_the_top_eV": 0.01, "rev-vdW-DF2_prefactor_over_the_top_at_300_°C_per_s": "2.8e+12", "log10_rate_constant_per_s": {"rev-vdW-DF2": [11.3, 11.5, 11.6], "r²SCAN+rVV10": [8.9, 9.5, 9.9], "optB88-vdW": [12.1, 12.1, 12.2], "RPBE": [13.0, 13.1, 13.1], "range": [4.1, 3.6, 3.2], "range_without_RPBE": [3.2, 2.6, 2.3]}}}, "in_rev-vdW-DF2": {"apart": {"Al(hfac)Cl*": "Al to 3 Al; O to 1 Al (×2); C to 1 Al", "Al(hfac)*": "Al to 4 Al and 1 Cu; O to 1 Al (×2); C to 1 Al", "Cl*": "Cl to 1 Al"}, "along_the_path": {"before": {"eV_against_the_top_on_the_structures_mesh": -0.51, "parting_Al1–Cl2_Å": 2.13, "bonded": "Al to 2 Al; C to 1 Al (×2); O to 1 Al"}, "top": {"eV_against_the_top_on_the_structures_mesh": 0.0, "parting_Al1–Cl2_Å": 3.49, "bonded": "Al to 2 Al; Cl to 1 Al; C to 1 Al; O to 1 Al"}, "after": {"eV_against_the_top_on_the_structures_mesh": -0.03, "parting_Al1–Cl2_Å": 4.41, "bonded": "Al to 3 Al; Cl to 1 Al; C to 1 Al; O to 1 Al"}}, "at_the_top": {"bonds_to_the_slab_Å": {"Al1–Al(s)": [2.57, 2.91], "Cl2–Al(s)": [2.22], "C7–Al(s)": [2.14], "O8–Al(s)": [1.91]}, "own_bonds_Å": {"Al1–O3": 1.76, "O3–C4": 1.34, "C4–C5": 1.35, "C5–C7": 1.5, "Al1–O8": 1.85, "C7–O8": 1.49, "C7–C9": 1.52, "C9–F10": 1.36, "C9–F11": 1.37, "C9–F12": 1.36, "C4–C13": 1.52, "C13–F14": 1.36, "C13–F15": 1.35, "C13–F16": 1.36}, "bader_charge_e": -2.37, "bader_charges_e": {"Al1": 1.08, "Cl2": -0.83, "O3": -1.33, "C4": 0.59, "C5": -0.06, "C7": -0.08, "O8": -1.43, "C9": 1.7, "F10": -0.64, "F11": -0.66, "F12": -0.62, "C13": 1.73, "F14": -0.63, "F15": -0.62, "F16": -0.64}, "work_function_eV": {"clean": 4.06, "with_it": 4.84}, "largest_move_of_a_slab_atom_Å": 0.49, "wavenumbers_cm-1": "16i 26 45 48 54 60 64 67 95 102 127 154 156 214 227 258 260 286 304 340 374 384 458 490 500 532 541 600 603 654 674 718 729 776 788 869 907 1010 1050 1068 1079 1103 1122 1172 1245 1339 1607 3088", "structure_Å": "Al1 0.00 0.00 2.38; Cl2 -3.07 1.65 2.53; O3 0.86 -0.80 3.69; C4 1.11 -2.11 3.52; C5 0.33 -3.00 2.86; H6 0.68 -4.03 2.83; C7 -0.99 -2.74 2.21; O8 -1.24 -1.30 1.93; C9 -2.12 -3.15 3.16; F10 -2.02 -4.48 3.46; F11 -3.36 -2.96 2.61; F12 -2.11 -2.47 4.33; C13 2.45 -2.51 4.09; F14 3.46 -1.77 3.52; F15 2.51 -2.29 5.42; F16 2.75 -3.81 3.87; Al(s) 0.75 1.31 0.30; Al(s) -1.56 -0.91 0.09; Al(s) -3.59 1.43 0.38; Al(s) -1.02 -3.83 0.37"}}, "notes": ["Whatever has over nine atoms other than H is in a wider cell than the rest. Each energy is taken against its own cell's clean slab.", "In RPBE the top lies below the reactants or the products, so the barrier is only the rise to the higher of those."], "run_times": ["a search for a fragment's poses with the learned potential PET-MAD (126 atoms): 1,565 s on 16 vCPUs (AMD EPYC).", "a search for a step's saddles with the learned potential PET-MAD (126 atoms): 2,935 s on 16 vCPUs (AMD EPYC).", "rev-vdW-DF2 search for a saddle and its ends in our DFT code, with the learned potential PET-MAD choosing the steps, 2 runs (126 atoms): 897 to 1,536 s each on 16 vCPUs (AMD EPYC, Intel Xeon).", "rev-vdW-DF2 relaxation of a slab in our DFT code (110 atoms): 31 s on 16 vCPUs (AMD EPYC).", "rev-vdW-DF2 single point on a slab in our DFT code, with a search for lower electronic states, 3 runs (110 to 126 atoms): 31 to 394 s each on 16 vCPUs (AMD EPYC).", "r²SCAN+rVV10 single point on a slab in our DFT code, with a search for lower electronic states, 2 runs (110 to 126 atoms): 165 to 283 s each on 16 vCPUs (AMD EPYC).", "optB88-vdW single point on a slab in our DFT code, with a search for lower electronic states, 2 runs (110 to 126 atoms): 66 to 162 s each on 16 vCPUs (AMD EPYC).", "RPBE single point on a slab in our DFT code, with a search for lower electronic states, 2 runs (110 to 126 atoms): 41 to 67 s each on 16 vCPUs (AMD EPYC).", "searches for saddles and their ends with a learned potential, and not DFT (126 atoms): 33 s on one shared H100.", "rev-vdW-DF2 force constants of an adsorbate by finite differences in our DFT code, 3 runs (126 atoms): 877 to 1,146 s each on 16 vCPUs (AMD EPYC)."]}